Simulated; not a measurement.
{"formula": "Ba3LaRuIrO9", "space_group": "P6_3mc", "property": "Bader charges", "method": {"name": "r²SCAN, with Bader's analysis of the density", "program": "our DFT code", "known_error": "In our tests on over 100 crystals, our DFT code's and VASP's mean charges of an element differed by 0.01 e in the median, and by about 0.3 e at most, in perchlorates, where our DFT code's match a calculation with all the electrons."}, "notes": ["Sites are numbered by element in the order of the structure's list, and are given only where an element's atoms differ by 0.05 e or more.", "A Bader charge is not an oxidation state: in a salt it's usually smaller, and in an alloy it also counts how the atoms share the space.", "Our own script averages the atoms' charges, and gives any maximum of the density on a bond between two like atoms of a non-metal or metalloid to those atoms.", "The values leave out spin–orbit coupling.", "The remaining notes are on the crystal's structure and ground state.", "The magnetic orders were compared without spin–orbit coupling, which is strong on Ru, and can change which is lowest.", "r²SCAN can choose the wrong magnetic order, or give one to a crystal that really has none."], "caution": "The crystal's structure or ground state is in some doubt; see the notes after the results.", "structure": {"cell": {"a": 5.953, "c": 15.048}, "sites": [["Ba", "2a", 0, 0, 0], ["Ba", "2b", "1/3", "2/3", 0.1397], ["Ba", "2b", "1/3", "2/3", 0.8528], ["La", "2a", 0, 0, 0.2476], ["Ru", "2b", "1/3", "2/3", 0.4169], ["Ir", "2b", "1/3", "2/3", 0.5815], ["O", "6c", 0.1795, 0.8205, 0.3466], ["O", "6c", 0.1788, 0.8212, 0.6566], ["O", "6c", 0.4915, 0.5085, 0.4974]], "relaxed_in": "r²SCAN", "starting_structure": "a calculated one from the Materials Project"}, "values": {"mean_charges_e": {"Ba": 1.61, "La": 2.07, "Ru": 1.99, "Ir": 1.73, "O": -1.18}, "charges_of_unlike_sites_e": {"O1": -1.18, "O2": -1.22, "O3": -1.14}, "mean_basin_volumes_Å3": {"Ba": 23.6, "La": 17.4, "Ru": 9.6, "Ir": 11.5, "O": 13.5}}, "ground_state": {"method": "r²SCAN", "program": "our DFT code", "energy_above_hull_meV_per_atom": 3, "magnetic_order": "antiferromagnetic"}, "notes_on_the_results": {"notes": ["The remaining notes are on the crystal's structure and ground state.", "The ground state's band edges weren't searched for again with spin–orbit coupling, so its gap with that may be too wide.", "Without a U, the gap in r²SCAN of a compound with moments on an open d shell can be several times too narrow."]}, "run_times": {"this_property": ["Our DFT code, r²SCAN single point with Bader charges (60 atoms, 72 k-points, spin-polarised): 8.4 min on 16 vCPUs (AMD EPYC)."]}}